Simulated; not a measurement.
{"formula": "C14H13N3O4S", "space_group": "P-1", "property": "electric field gradients and quadrupole couplings", "method": {"name": "r²SCAN+rVV10", "program": "dft", "known_error": "In our tests on 74 crystals, 83 quadrupole couplings of various elements lay typically 10% from the measured ones, and within 25% four times in five, though small ones can be far off."}, "notes": ["The gradients are for atoms at rest. Vzz is the tensor's principal value of largest size. A coupling is the size of eQVzz/h, for the isotope's tabulated quadrupole moment Q (Stone, IAEA, INDC(NDS)-0833, 2021). A site's number counts its element's sites in the structure's order.", "Our tests had no ²H, and no ¹⁴N in a molecule. Where water or a CH₃, NH₃ or NH₄ group turns, a measured coupling is an average, and can be far smaller."], "caution": "Some of these results are doubtful; see the notes after them.", "values": {"sites": {"C1": {"Vzz_1e21_V_per_m2": 2.48, "asymmetry": 0.24}, "C2": {"Vzz_1e21_V_per_m2": -2.05, "asymmetry": 0.17}, "C3": {"Vzz_1e21_V_per_m2": 3.14, "asymmetry": 0.2}, "C4": {"Vzz_1e21_V_per_m2": 3.2, "asymmetry": 0.19}, "C5": {"Vzz_1e21_V_per_m2": 3.58, "asymmetry": 0.15}, "C6": {"Vzz_1e21_V_per_m2": 2.93, "asymmetry": 0.27}, "C7": {"Vzz_1e21_V_per_m2": 2.69, "asymmetry": 0.1}, "C8": {"Vzz_1e21_V_per_m2": 2.2, "asymmetry": 0.65}, "C9": {"Vzz_1e21_V_per_m2": 0.87, "asymmetry": 0.31}, "C10": {"Vzz_1e21_V_per_m2": 3.71, "asymmetry": 0.06}, "C11": {"Vzz_1e21_V_per_m2": 3.12, "asymmetry": 0.34}, "C12": {"Vzz_1e21_V_per_m2": 2.73, "asymmetry": 0.31}, "C13": {"Vzz_1e21_V_per_m2": -2.76, "asymmetry": 0.95}, "C14": {"Vzz_1e21_V_per_m2": 3.17, "asymmetry": 0.05}, "H1": {"Vzz_1e21_V_per_m2": 2.93, "asymmetry": 0.07, "isotope": "2H", "quadrupole_coupling_size_MHz": 0.202, "highest_NQR_line_MHz": 0.155}, "H2": {"Vzz_1e21_V_per_m2": 2.85, "asymmetry": 0.23, "isotope": "2H", "quadrupole_coupling_size_MHz": 0.197, "highest_NQR_line_MHz": 0.159}, "H3": {"Vzz_1e21_V_per_m2": 2.89, "asymmetry": 0.06, "isotope": "2H", "quadrupole_coupling_size_MHz": 0.2, "highest_NQR_line_MHz": 0.153}, "H4": {"Vzz_1e21_V_per_m2": 2.78, "asymmetry": 0.07, "isotope": "2H", "quadrupole_coupling_size_MHz": 0.192, "highest_NQR_line_MHz": 0.147}, "H5": {"Vzz_1e21_V_per_m2": 2.88, "asymmetry": 0.05, "isotope": "2H", "quadrupole_coupling_size_MHz": 0.199, "highest_NQR_line_MHz": 0.152}, "H6": {"Vzz_1e21_V_per_m2": 2.88, "asymmetry": 0.05, "isotope": "2H", "quadrupole_coupling_size_MHz": 0.199, "highest_NQR_line_MHz": 0.152}, "H7": {"Vzz_1e21_V_per_m2": 2.76, "asymmetry": 0.05, "isotope": "2H", "quadrupole_coupling_size_MHz": 0.19, "highest_NQR_line_MHz": 0.145}, "H8": {"Vzz_1e21_V_per_m2": 2.75, "asymmetry": 0.03, "isotope": "2H", "quadrupole_coupling_size_MHz": 0.19, "highest_NQR_line_MHz": 0.144}, "H9": {"Vzz_1e21_V_per_m2": 2.75, "asymmetry": 0.1, "isotope": "2H", "quadrupole_coupling_size_MHz": 0.19, "highest_NQR_line_MHz": 0.147}, "H10": {"Vzz_1e21_V_per_m2": 2.82, "asymmetry": 0.04, "isotope": "2H", "quadrupole_coupling_size_MHz": 0.195, "highest_NQR_line_MHz": 0.148}, "H11": {"Vzz_1e21_V_per_m2": 2.88, "asymmetry": 0.07, "isotope": "2H", "quadrupole_coupling_size_MHz": 0.199, "highest_NQR_line_MHz": 0.153}, "H12": {"Vzz_1e21_V_per_m2": 2.84, "asymmetry": 0.05, "isotope": "2H", "quadrupole_coupling_size_MHz": 0.196, "highest_NQR_line_MHz": 0.15}, "H13": {"Vzz_1e21_V_per_m2": 2.78, "asymmetry": 0.04, "isotope": "2H", "quadrupole_coupling_size_MHz": 0.192, "highest_NQR_line_MHz": 0.146}, "O1": {"Vzz_1e21_V_per_m2": -22.2, "asymmetry": 0.65, "isotope": "17O", "quadrupole_coupling_size_MHz": 13.7, "highest_NQR_line_MHz": 3.85}, "O2": {"Vzz_1e21_V_per_m2": 11.6, "asymmetry": 0.16, "isotope": "17O", "quadrupole_coupling_size_MHz": 7.2, "highest_NQR_line_MHz": 2.15}, "O3": {"Vzz_1e21_V_per_m2": -21.1, "asymmetry": 0.79, "isotope": "17O", "quadrupole_coupling_size_MHz": 13.0, "highest_NQR_line_MHz": 3.57}, "O4": {"Vzz_1e21_V_per_m2": 11.3, "asymmetry": 0.21, "isotope": "17O", "quadrupole_coupling_size_MHz": 7.01, "highest_NQR_line_MHz": 2.08}, "N1": {"Vzz_1e21_V_per_m2": -10.2, "asymmetry": 0.42, "Vzz_axis": "at 75° to the line to its nearest atom, an H", "isotope": "14N", "quadrupole_coupling_size_MHz": 5.06, "highest_NQR_line_MHz": 4.32}, "N2": {"Vzz_1e21_V_per_m2": -11.2, "asymmetry": 0.26, "Vzz_axis": "at 42° to its shortest bond (to C)", "isotope": "14N", "quadrupole_coupling_size_MHz": 5.52, "highest_NQR_line_MHz": 4.49}, "N3": {"Vzz_1e21_V_per_m2": -2.37, "asymmetry": 0.28, "Vzz_axis": "at 59° to its shortest bond (to O)", "isotope": "14N", "quadrupole_coupling_size_MHz": 1.17, "highest_NQR_line_MHz": 0.962}, "S": {"Vzz_1e21_V_per_m2": 4.97, "asymmetry": 0.05, "isotope": "33S", "quadrupole_coupling_size_MHz": 8.34, "highest_NQR_line_MHz": 4.17}}}, "structure": {"cell": {"a": 5.517, "b": 10.315, "c": 11.818, "alpha": 94.71, "beta": 93.8, "gamma": 98.72}, "sites": [["C", "2i", 0.0021, 0.3185, 0.0457], ["C", "2i", 0.0623, 0.8565, 0.8335], ["C", "2i", 0.1287, 0.7418, 0.8715], ["C", "2i", 0.1317, 0.0887, 0.1226], ["C", "2i", 0.2009, 0.2679, 0.0017], ["C", "2i", 0.247, 0.4245, 0.5707], ["C", "2i", 0.2619, 0.1517, 0.0409], ["C", "2i", 0.2638, 0.1919, 0.5089], ["C", "2i", 0.3413, 0.3356, 0.9136], ["C", "2i", 0.3395, 0.545, 0.6294], ["C", "2i", 0.3225, 0.5466, 0.2889], ["C", "2i", 0.3684, 0.3147, 0.5759], ["C", "2i", 0.4171, 0.6675, 0.3493], ["C", "2i", 0.4407, 0.4392, 0.3014], ["H", "2i", 0.052, 0.5935, 0.9858], ["H", "2i", 0.0885, -0.0036, 0.3792], ["H", "2i", 0.0771, 0.4113, 0.5168], ["H", "2i", 0.1799, -0.0016, 0.1522], ["H", "2i", 0.1554, 0.5388, 0.2338], ["H", "2i", 0.2812, 0.7014, 0.837], ["H", "2i", 0.2442, 0.6287, 0.6211], ["H", "2i", 0.248, 0.3042, 0.8292], ["H", "2i", 0.3432, 0.1037, 0.5207], ["H", "2i", 0.3541, 0.4425, 0.9276], ["H", "2i", 0.4136, 0.1105, 0.0061], ["H", "2i", 0.3638, 0.3437, 0.258], ["H", "2i", 0.5261, 0.3104, 0.912], ["O", "2i", 0.1674, 0.7706, 0.2349], ["O", "2i", 0.2923, 0.0713, 0.7608], ["O", "2i", 0.2927, 0.8668, 0.4025], ["O", "2i", 0.4029, 0.8542, 0.6922], ["N", "2i", 0.0165, 0.929, 0.6175], ["N", "2i", 0.0781, 0.1906, 0.4368], ["N", "2i", 0.284, 0.7754, 0.3274], ["S", "2i", 0.2226, 0.9328, 0.7269]], "relaxed_in": "r²SCAN+rVV10", "starting_structure": "a measured one from the Crystallography Open Database"}, "ground_state": {"method": "r²SCAN+rVV10", "program": "dft", "energy_above_hull_meV_per_atom": 359, "magnetic_order": "none"}, "notes_on_the_results": {"notes": ["By Löwdin's projections, N1's p orbital along the axis of Vzz holds 1.68 electrons, and the two across it 1.20 each on average; N2's p orbital along the axis of Vzz holds 1.58 electrons, and the two across it 1.08 each on average; N3's p orbital along the axis of Vzz holds 1.13 electrons, and the two across it 1.06 each on average. These counts move charge from anions to cations, so they compare only between sites with like neighbours, and to about 0.03 electron. In our tests such counts followed large changes of a gradient, but not always those of about 10%.", "Where the asymmetry is near 1, Vzz's sign and axis say little.", "The remaining notes are on the crystal's structure and ground state.", "Its volume ends 8% smaller than in the measured structure from which it began. The calculation leaves out thermal and zero-point expansion.", "In our tests on crystals of molecules, so narrow a gap in r²SCAN+rVV10 was typically 25 to 40% narrower than HSE06's, which may itself be too narrow."]}, "run_times": {"this_property": ["r²SCAN+rVV10 single point with electric field gradients (70 atoms, 72 k-points): 46 s on 16 vCPUs (Intel Xeon).", "r²SCAN+rVV10 single point (70 atoms, 72 k-points): 49 s on 16 vCPUs (AMD EPYC).", "Together these used 25 vCPU-minutes."]}}